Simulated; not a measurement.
{"series": "The residual resistivity of Ir (fcc) with B between the sites", "what_changes": "their number", "about": "These values are gathered from the members' own records, and the series may have further members that aren't given here. A pair of members is compared in the methods that have both. The methods disagree on it if two put it in opposite orders, each by more than any stated margin, and it's otherwise too close to tell if one is within that margin. Signs are counted likewise. A percentage is null where the mean size is within the margin. Agreement between methods doesn't show that they're right.", "quantities": [{"quantity": "the residual resistivity, in µΩ·cm", "methods_and_checks": ["The Kubo–Greenwood formula on plane-wave DFT in VASP, with our own extrapolation from an added scattering rate η to none, in three random supercells of about 200 sites, with their atoms at rest after relaxations by a learned potential and then PBEsol. That potential alone chose the place between the sites. The cells' scatter leaves a value unsure by several per cent or more, in all the methods alike, so close members' order is unsure. We didn't calculate whether a crystal would hold so much disorder. We compared about 680 of our results with about 3 defects for each 100 sites, in PBEsol, with the dilute limit by another method and program, which they needn't match exactly. In hosts with ample carriers, about 530 defects with no spin gave a median of 0.99 times that limit, with four fifths between 0.78 and 1.22 times, and all between 0.3 and 2.5. Another 70 weak scatterers, whose limit is under 5 µΩ·cm, gave 0.8 to 2.3 times, and 34 that were run with spin 0.2 to 1.9. In semimetals and other hosts with few carriers, 46 gave 0.1 to 3.3 times. That leaves out the cases that we call unresolved and ten whose guests lay in another place, and no larger amount was compared. The functionals share these errors, so their spread is no bound on them. This method narrowly passed its lab check on crystals. r²SCAN (or PBEsol, for three with moments) was off by a factor of 1.32 on average, where our limit for passing is 1.35, against the measured residual resistivities of 21 crystals with 2 to 26% of vacancies or solutes. It gave 0.6 to 1.3 times the measured value, but 3.5 times for one nitride whose perfect crystal is unstable. It put in the right order all ten pairs that differ only in amount, and whose measured values differ by over 20%. None had interstitials or exchanged atoms, and none was of NiAl, TiN, Ru, Mo, Rh or Ir."], "members": [{"member": "2.9 for each 100 of all its sites", "note": "Spin–orbit coupling, which these values lack, raised the resistivity of a lone defect of their sort by 18% in our other runs.", "r²SCAN": 5.2, "PBEsol": 5.4, "LDA": 5.3}, {"member": "5.8 for each 100 of all its sites", "note": "Spin–orbit coupling, which these values lack, raised the resistivity of a lone defect of their sort by 18% in our other runs.", "r²SCAN": 10.6, "PBEsol": 10.6, "LDA": 10.5}, {"member": "12.0 for each 100 of all its sites", "note": "Spin–orbit coupling, which these values lack, raised the resistivity of a lone defect of their sort by 18% in our other runs.", "r²SCAN": 21.7, "PBEsol": 21.8, "LDA": 21.7}], "agreement": {"margin": 2.0, "all methods": {"on_each_member's_sign": {"agree": 3, "disagree": 0}, "on_each_pair's_order": {"agree": 3, "disagree": 0}}, "PBEsol against r²SCAN": {"on_each_member's_sign": {"agree": 3, "disagree": 0}, "on_each_pair's_order": {"agree": 3, "disagree": 0}, "mean_difference": 0.1, "mean_absolute_difference_as_percent_of_the_mean_size": 0.8, "mean_absolute_difference_in_changes_between_members_as_percent_of_their_mean_size": 1.2}, "LDA against r²SCAN": {"on_each_member's_sign": {"agree": 3, "disagree": 0}, "on_each_pair's_order": {"agree": 3, "disagree": 0}, "mean_difference": 0.0, "mean_absolute_difference_as_percent_of_the_mean_size": 0.5, "mean_absolute_difference_in_changes_between_members_as_percent_of_their_mean_size": 1.2}}}]}